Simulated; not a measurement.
{"formula": "PdSe2S2", "space_group": "P-1", "property": "optical response and colour of a metal", "method": {"name": "r²SCAN", "program": "dft", "known_error": "In our tests on 21 metals, its reflectance near 633 nm missed the measured one by 4 percentage points in the median, but by 19 to 28 in copper, TiN and AuAl₂, and in an earlier test by 38 in VN."}, "notes": ["The spectrum is that of independent particles, without local fields or spin–orbit coupling. The free electrons' damping isn't calculated, but taken as 0.1 eV. The transitions between bands are smeared by 0.1 eV, and their lifetimes, which would smooth peaks and dips, are left out.", "A reflectance is a flat surface's at normal incidence, and the colour is that of its mirror reflection in daylight. They and ε are means over polarisations. The film is free-standing and has that mean ε, and the sunlight is AM1.5G. The sphere is far smaller than the wavelength, and a value for a range is a mean over photon energy.", "The lowest plasmon is taken as the first energy at which ε₁ rises through zero with an ε₂ under 2, or under 5 if that zero is sharp. The strongest peak of energy loss can lie far higher. Over 8 eV ε₁ often grazes zero, so the plasmon can be many eV wide, and another zero could have counted. Its energy hasn't been tested against measurement."], "values": {"unscreened_plasma_energy_of_free_electrons_eV": 3.91, "least_unscreened_plasma_energy_over_polarisations_eV": 3.08, "polarisation_of_plasmon_and_onset": "in the direction in which the crystal conducts best", "lowest_plasmon_eV": 20.43, "interband_onset_eV": null, "reflectance_percent": {"450 nm": 38, "550 nm": 42, "633 nm": 50, "650 nm": 52}, "permittivity_at_633_nm": {"ε1": -1.9, "ε2": 8.8}, "interband_ε2": {"0.5 eV": 45, "0.75 eV": 44, "1 eV": 24, "1.25 eV": 14, "1.5 eV": 13, "2 eV": 8.6, "3 eV": 7.5, "5 eV": 4.4}, "plasmonic_quality_−ε1/ε2_at_633_nm": 0.21, "colour_CIELAB": {"L*": 71, "a*": 6, "b*": 7, "C*": 9}, "sunlight_absorbed_by_an_opaque_piece_percent": 46, "daylight_through_a_10_nm_film_percent": 47, "width_of_hyperbolic_range_eV": 0.0, "absorption_of_a_small_sphere_in_water_um2_per_um3": {"400 to 700 nm": 27, "700 to 1350 nm": 7.8}, "mean_interband_ε2_from_800_to_2500_nm": 27}, "structure": {"cell": {"a": 3.921, "b": 4.903, "c": 5.734, "alpha": 102, "beta": 100.29, "gamma": 92.47}, "sites": [["Pd", "1a", 0, 0, 0], ["Se", "2i", 0.4523, 0.6455, 0.8628], ["S", "2i", 0.1211, 0.8765, 0.3866]], "relaxed_in": "r²SCAN", "starting_structure": "a calculated one from the Alexandria database"}, "ground_state": {"method": "r²SCAN", "program": "dft", "energy_above_hull_meV_per_atom": 94, "magnetic_order": "none"}, "notes_on_the_results": {"notes": ["The free electrons' plasma energy is 3.91 eV (4.5 nearly perpendicular to the ac plane, 4.0 at 19° from a and 3.1 at 9° from c). The plasmon is given for light polarised in the direction in which the crystal conducts best. That polarisation's ε₁ first rises through zero at 2.40 eV, but with an ε₂ of 5.4 that is too damped to count as a plasmon. The lowest zero that is sharp, or has little loss, is the plasmon at 20.43 eV.", "Up to 8 eV, the mean ε₂ of the transitions between bands has a local peak of 46 at 0.6 eV. For light polarised in the direction in which the crystal conducts best, the ε₂ of the transitions between bands is already over 1 at 0.3 eV, the lowest energy that is looked at, so no onset is given. A clear window, in which it stays under 1 just above the plasmon, is looked for only where the plasmon lies under 5 eV.", "At 633 nm, by axis, ε is −7.8 + 6.4i at 42° from b, −1.4 + 5.7i at 38° from a and 3.5 + 14i along c. Depending on the polarisation, the reflectance runs from 40 to 67%, a contrast of 28 points by the unrounded values.", "Between 0.5 and 5 eV, a small sphere of it in water absorbs with its most prominent peak at 4.40 eV, where its cross-section for each volume is 58 μm² per μm³ and ε is −0.97 + 3.2i for the polarisation that absorbs most. The sphere's plasmon needs ε₁ near −3.5 and a small ε₂.", "From 0.60 eV to 4.81 eV, ε₁ is negative for one polarisation and positive for another, and that is the widest of several such stretches. But to count as hyperbolic it has to be larger in size than ε₂ in both, and no such range is 0.05 eV wide. Within that stretch it comes nearest at 1.32 eV, where ε is −21 + 13i at 46° from a and 7.9 + 15i at 3° from c."]}, "run_times": {"this_property": ["r²SCAN single point with independent-particle optics (5 atoms, 588 k-points, 68 bands, k·p interpolation between the k-points): 1.9 min on 4 vCPUs (AMD EPYC)."]}}